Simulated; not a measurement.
{"formula": "NaSrPu2Te4", "space_group": "P2/m", "property": "magnetic ground state among collinear orders", "method": {"name": "r²SCAN+rVV10", "program": "dft", "known_error": "On compounds of Ce, Yb and the actinides in our tests, it told rightly whether a magnet has a net moment or is an antiferromagnet in 29 of 41, and gave moments to 30 of 43 that have no magnetic order."}, "notes": ["The moments are spins alone, and a site's is that within a sphere whose radius is about 0.4 of its atom's shortest bond.", "A label such as Pu1 counts that element's sites, in the structure's order.", "The values with spin–orbit coupling rest on a further run, with no atom moved and the spins started along c. All the others leave it out. A small change in an actinide's spin doesn't show that the coupling matters little.", "The polarisation is averaged over about 0.1 eV.", "A partly filled 5f shell has several states in r²SCAN, and a calculation can end in one that is up to 0.1 eV per atom above the lowest, with another gap and another ranking of the magnetic orders. In our tests, r²SCAN's volumes for metals with moments on plutonium ran from 6% too small to 10% too large.", "The moments on plutonium are the spins alone, without the orbital moment, which opposes the spin and is usually as large or larger. The real moments on plutonium, and their order, may be quite different, and in many such metals they vanish. With five 5f electrons plutonium's real moment is about 1 μB at most, and with six it is zero, so a larger spin here doesn't mean a larger real moment.", "r²SCAN+rVV10 can give a metal moments that are too large, or that the real one lacks, and can choose the wrong order."], "caution": "Some of these results are doubtful; see the notes after them.", "values": {"magnetic_order": "ferromagnetic", "kind_of_order_is_decided_in_this_method": true, "net_moment_μB_per_formula_unit": 11.0, "magnetisation_T": 0.47, "site_moments_μB": {"Pu1": 5.28, "Pu2": 5.25, "Te1": -0.06, "Te2": -0.06}, "spin_polarisation_at_fermi_level_percent": 100, "whole_band_gap_of_the_insulating_spin_eV": 2.03, "with_spin_orbit": {"sizes_of_spin_moments_μB": {"Pu": 5.06}, "net_spin_moment_μB_per_formula_unit": 10.7}, "without_it_on_the_same_k_points": {"sizes_of_spin_moments_μB": {"Pu": 5.26}, "net_spin_moment_μB_per_formula_unit": 11.0}, "list_of_orders": [{"order": "parallel spins", "energy_meV_per_magnetic_atom": 0}, {"order": "spins opposed in none of the Pu1–Pu2 pairs at 4.53 Å, none of the Pu2–Pu2 pairs at 4.56 Å and all of the Pu1–Pu2 pairs at 8.00 Å", "energy_meV_per_magnetic_atom": 6.5}, {"order": "spins opposed in 1/4 of the Pu1–Pu2 pairs at 4.53 Å, half of the Pu2–Pu2 pairs at 4.56 Å and 1/4 of the Pu1–Pu2 pairs at 8.00 Å", "energy_meV_per_magnetic_atom": 24}, {"order": "spins opposed in all of the Pu1–Pu2 pairs at 4.53 Å, none of the Pu2–Pu2 pairs at 4.56 Å and none of the Pu1–Pu2 pairs at 8.00 Å", "energy_meV_per_magnetic_atom": 61}]}, "structure": {"cell": {"a": 7.871, "b": 4.57, "c": 7.984, "beta": 109.27}, "sites": [["Na", "1a", 0, 0, 0], ["Sr", "1e", 0.5, 0.5, 0], ["Pu", "1f", 0, 0.5, 0.5], ["Pu", "1g", 0.5, 0, 0.5], ["Te", "2m", 0.244, 0, 0.74], ["Te", "2n", 0.2527, 0.5, 0.261]], "relaxed_in": "r²SCAN+rVV10", "starting_structure": "a calculated one from the Alexandria database"}, "ground_state": {"method": "r²SCAN+rVV10", "program": "dft", "energy_above_hull_meV_per_atom": 9}, "notes_on_the_results": {"notes": ["By their coarse meshes of k-points, the list's energies can be several meV off.", "This is the lowest state found from nine collinear starts. The list's distances and energies, per Pu, are from rougher runs with fewer k-points, on the structure relaxed from parallel spins. With the two compared states relaxed and with the full k-points, the best other state lies 5.1 meV per Pu higher. The list leaves out further states, from +27 up.", "It is a half-metal, with its gap in the minority spin. DFT can miss strong correlation in the 5f bands of plutonium, so the real states at the Fermi level may be quite different."]}}